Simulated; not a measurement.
{"formula": "MgCN2", "space_group": "R-3m", "property": "point defect", "of": {"defect": "O on N's site"}, "method": {"name": "HSE06 supercell at one k-point, with the atoms held where r²SCAN left them after a search in PBEsol, and corrected for its size", "program": "VASP 6.6.1, with our DFT code for the band gap and the permittivities, and pydefect 0.10.1 for the correction", "known_error": "Twenty donors' levels were 0.13 eV from measured ones on average, but the eight deeper than 0.1 eV were 0.3 off and the worst 1.2."}, "notes": ["Charges from +1 to −3 were calculated, in a supercell of 60 atoms whose images lie 9.5 Å apart. There, at one mean-value k-point, away from Γ, VASP relaxed 15 defect structures with PBEsol, and then, with r²SCAN, the best at each charge that the defect held. A relaxation stops, often at its first step in the second functional, once it is predicted to gain under 4 meV more in the first or 8 meV in the second, and that gain is counted. One that runs out of steps may have up to 50 meV left. The size correction (after Kumagai and Oba) uses a static permittivity of 6.1 to 12.1 by axis.", "Only the nearest neighbours are listed, so longer bonds may be left out.", "The remaining notes are on the crystal's structure and ground state.", "The gap in r²SCAN is typically 20 to 30% too narrow, by our tests."], "caution": "Some of these results are doubtful; see the notes after them.", "structure": {"cell": {"a": 3.264, "c": 14.125}, "sites": [["Mg", "3a", 0, 0, 0], ["C", "3b", 0, 0, 0.5], ["N", "6c", 0, 0, 0.4134]], "relaxed_in": "r²SCAN", "starting_structure": "a calculated one from the Materials Project"}, "values": {"host_band_gap_eV": 5.08, "stable_charges": [1, -1, -2, -3], "further_charges_may_be_stable": true, "transition_levels": [{"charges": "+1/-1", "above_valence_band_eV": 3.11, "below_conduction_band_eV": 1.97}, {"charges": "-1/-2", "above_valence_band_eV": 4.57, "below_conduction_band_eV": 0.51}, {"charges": "-2/-3", "above_valence_band_eV": 5.01, "below_conduction_band_eV": 0.07}]}, "ground_state": {"method": "r²SCAN", "program": "our DFT code", "energy_above_hull_meV_per_atom": 0, "magnetic_order": "none"}, "notes_on_the_results": {"notes": ["VASP then ran HSE06 on five of the defect's structures and on the perfect cell, with the atoms held. Those are the states that were stable in r²SCAN or might become so, and the hybrid hasn't tested any other charge. The valence-band top is the perfect cell's highest level, moved by r²SCAN's step from its k-point to the true top, and the gap of 5.1 eV is HSE06's by our DFT code.", "As the Fermi level rises through the gap, the defect's charge goes from +1 to −1, then −2, then −3. (+1/−1) lies 3.11 eV above the valence-band top and 1.97 eV below the conduction-band bottom. It takes more than one electron at once, but there the charge 0 lies 0.06 eV higher, so near that a negative U isn't shown. (−1/−2) lies 4.57 eV above the valence-band top and 0.51 eV below the conduction-band bottom. (−2/−3) lies 5.01 eV above the valence-band top and 0.07 eV below the conduction-band bottom.", "Counting from the valence-band top, the study from r²SCAN's energies, in the same gap, has (+1/0) at 3.04 eV; (0/−1) at 3.18 eV; (−1/−2) at 4.51 eV.", "At a charge of +1, it has 1 C at 1.22 Å, where N had 1 C at 1.22 Å. At a charge of −1, it has 1 C at 1.37 Å and 1 Mg at 2.08 Å, where N had 1 C at 1.22 Å and 1 Mg at 2.20 Å, and 2 C atoms have moved 0.7 to 0.8 Å off their sites. At a charge of −2, with one unpaired electron and 53% of the atoms' spin on one C and one N, it has 1 C at 1.45 Å and 3 Mg at 2.05 to 2.24 Å, where N had 1 C at 1.22 Å and 3 Mg at 2.20 Å, and 2 C atoms have moved 0.8 to 0.9 Å off their sites. At a charge of −3, it has 1 C at 1.51 Å and 3 Mg at 2.03 to 2.25 Å, where N had 1 C at 1.22 Å and 3 Mg at 2.20 Å, and lies 0.3 Å off the site, and one C atom has moved 1.1 Å off its site.", "That near the conduction-band bottom, and at so high a charge, (−2/−3) may not lie in the gap at all, given the error of the correction for the cell's size.", "In the study in r²SCAN, the last electron at a charge of −2 and −3 is bound hardly more deeply, if at all, than one that traps itself in the perfect crystal, which gains 0.82 eV with its self-interaction avoided. So it may belong or pass to the host, and those charges may not be stable. HSE06 often makes so wide a gap too narrow, by a few tenths of an eV or, in the widest, by over 2 eV, so levels may lie further from one edge or both than is given, and one just inside the true gap may be missed.", "The remaining notes are on the crystal's structure and ground state.", "Learned potentials relaxed some other structures of this formula and put them higher, and DFT didn't calculate them, so one may still be lower."]}, "run_times": {"this_property": ["Our DFT code, r²SCAN single point (4 atoms, 196 k-points): 2 s on 4 vCPUs (AMD EPYC).", "Our DFT code, HSE06 single point with band energies (4 atoms, 108 k-points, bands at 3 k-points): 5 s on 16 vCPUs (AMD EPYC).", "Our DFT code, r²SCAN single point with band energies (4 atoms, 392 k-points, bands at 4 k-points): 2 s on 4 vCPUs (AMD EPYC).", "Our DFT code, r²SCAN DFPT Γ-point phonons, permittivity and Born charges with their ground state (4 atoms, 196 k-points, 196-point k-mesh for the density and further k-points of its own for the field's response): 5 s on 4 vCPUs (AMD EPYC).", "pydefect, finite-size charge corrections, 21 runs: 1 to 3 s each on 4 vCPUs (AMD EPYC), summing to 43 s.", "Its runs, timed or not, include those on the perfect crystal, and the semilocal search for the defect's structures."]}}